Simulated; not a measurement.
{"formula": "Mg4SnSe6", "space_group": "Cc", "property": "band gap", "method": {"name": "HSE06, without phonons or spin–orbit coupling, but for the values that name the coupling", "program": "dft", "known_error": "In our tests on 150 semiconductors to which it gave 1 to 4 eV, HSE06 missed the measured gap by 0.3 eV on average, and was up to about 1 eV too narrow in ionic ones."}, "notes": ["The change that spin–orbit coupling makes to the gap is from HSE06 made self-consistent with it.", "In our tests on 16 gaps under 4 eV, HSE06 with the coupling was 0.2 eV narrower than measured on average, and it can be 1 eV narrower in an ionic crystal."], "structure": {"cell": {"a": 12.886, "b": 7.339, "c": 13.01, "beta": 108.16}, "sites": [["Mg", "4a", 0, 0.1007, 0], ["Mg", "4a", 0.1253, 0.1031, 0.7897], ["Mg", "4a", 0.152, 0.3814, 0.4848], ["Mg", "4a", 0.3499, 0.1494, 0.1223], ["Sn", "4a", 0.4153, 0.2772, 0.7435], ["Se", "4a", 0.0331, 0.2228, 0.5891], ["Se", "4a", 0.1172, 0.2661, 0.2883], ["Se", "4a", 0.1707, 0.266, 0.9825], ["Se", "4a", 0.3288, 0.0164, 0.8035], ["Se", "4a", 0.345, 0.2156, 0.5418], ["Se", "4a", 0.3928, 0.4018, 0.2919]], "relaxed_in": "r²SCAN+rVV10", "starting_structure": "a calculated one from the Alexandria database"}, "values": {"band_gap_eV": 2.68, "gap_type": "direct", "valence_top_at": "Γ", "conduction_bottom_at": "Γ", "least_direct_gap_eV": 2.68, "band_gap_with_spin_orbit_eV": 2.58, "least_direct_gap_with_spin_orbit_eV": 2.58}, "ground_state": {"method": "r²SCAN+rVV10", "program": "dft", "energy_above_hull_meV_per_atom": 100, "band_gap_eV": 2.22, "band_gap_with_spin_orbit_eV": 2.15, "magnetic_order": "none"}, "run_times": {"this_property": ["HSE06 single point with band energies (22 atoms, 18 k-points, bands at 5 k-points): 42 s on 32 vCPUs (Intel Xeon).", "HSE06 single point (22 atoms, 9 k-points): 44 s on 16 vCPUs (Intel Xeon).", "HSE06+SOC single point (22 atoms, 9 k-points): 2.1 min on 32 vCPUs (Intel Xeon).", "Together these used 1.7 vCPU-hours."]}}